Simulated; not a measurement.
{"formula": "Sr3Cd8Ge4", "space_group": "I4/mmm", "property": "Bader charges", "method": {"name": "r²SCAN, with Bader's analysis of the density", "program": "our DFT code", "known_error": "In our tests on over 100 crystals, our DFT code's and VASP's mean charges of an element differed by 0.01 e in the median, and by about 0.3 e at most, in perchlorates, where our DFT code's match a calculation with all the electrons."}, "notes": ["Sites are numbered by element in the order of the structure's list, and are given only where an element's atoms differ by 0.05 e or more.", "A Bader charge is not an oxidation state: in a salt it's usually smaller, and in an alloy it also counts how the atoms share the space.", "Our own script averages the atoms' charges, and gives any maximum of the density on a bond between two like atoms of a non-metal or metalloid to those atoms.", "Electrons between the atoms, as in an electride, count as an atom's unless the density has a maximum there."], "structure": {"cell": {"a": 4.516, "c": 35.941}, "sites": [["Sr", "2a", 0, 0, 0], ["Sr", "4e", 0, 0, 0.3291], ["Cd", "4d", 0, 0.5, 0.25], ["Cd", "4e", 0, 0, 0.1303], ["Cd", "8g", 0, 0.5, 0.0816], ["Ge", "4e", 0, 0, 0.2039], ["Ge", "4e", 0, 0, 0.4651]], "relaxed_in": "r²SCAN", "starting_structure": "a calculated one from the Open Quantum Materials Database"}, "values": {"mean_charges_e": {"Sr": 1.41, "Cd": -0.09, "Ge": -0.88}, "charges_of_unlike_sites_e": {"Cd1": 0.1, "Cd2": -0.35, "Cd3": -0.05, "Ge1": -0.97, "Ge2": -0.8}, "mean_basin_volumes_Å3": {"Sr": 20.7, "Cd": 24.3, "Ge": 27.4}}, "ground_state": {"method": "r²SCAN", "program": "our DFT code", "energy_above_hull_meV_per_atom": 0, "magnetic_order": "none"}, "run_times": {"this_property": ["Our DFT code, r²SCAN single point with Bader charges (15 atoms, 256 k-points): 52 s on 4 vCPUs (AMD EPYC)."]}}